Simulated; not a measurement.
{"formula": "Sn3Te2Se", "space_group": "P-3m1", "property": "Mössbauer parameters", "of": {"nucleus": "119Sn"}, "method": {"name": "r²SCAN+rVV10", "program": "dft", "known_error": "In our tests its isomer shifts missed 27 measured ones by 0.12 mm/s on average, and its splittings were typically a quarter off, and too large for tin(II)."}, "notes": ["The parameters are for atoms at rest. Velocities are for the γ ray of 23.87 keV. The splitting has the sign of eQVzz, for the excited level's tabulated quadrupole moment Q of −132 mb (Stone, IAEA, INDC(NDS)-0833, 2021). A site's number counts its element's sites in the structure's order.", "The isomer shift is against CaSnO₃ or SnO₂, from the density at the nucleus by a straight line that is fitted to the measured shifts of 27 sites. How well it ranks similar crystals hasn't been tested.", "Spin–orbit coupling is left out, which can move the gradients at and beside Sn and Te. In our tests it moved some heavy elements' by next to nothing, and Bi's in Bi₂Se₃ by over half.", "The remaining notes are on the crystal's structure and ground state.", "The ground state's two gaps alone don't show whether spin–orbit coupling has inverted the bands."], "caution": "The crystal's structure or ground state is in some doubt; see the notes after the results.", "values": {"sites": {"Sn1": {"isomer_shift_mm_per_s": 3.5, "quadrupole_splitting_mm_per_s": 0.03, "Vzz_1e21_V_per_m2": -0.36, "asymmetry": 0, "Vzz_axis": "along c"}, "Sn2": {"isomer_shift_mm_per_s": 3.57, "quadrupole_splitting_mm_per_s": 0.04, "Vzz_1e21_V_per_m2": -0.43, "asymmetry": 0, "Vzz_axis": "along c"}}, "mean_isomer_shift_mm_per_s": 3.55}, "structure": {"cell": {"a": 4.398, "c": 10.709}, "sites": [["Sn", "1a", 0, 0, 0], ["Sn", "2d", "1/3", "2/3", 0.3481], ["Te", "2d", "1/3", "2/3", 0.826], ["Se", "1b", 0, 0, 0.5]], "relaxed_in": "r²SCAN+rVV10", "starting_structure": "a calculated one from the Materials Project"}, "ground_state": {"method": "r²SCAN+rVV10", "program": "dft", "energy_above_hull_meV_per_atom": 19, "magnetic_order": "none"}, "notes_on_the_results": {"notes": ["By Löwdin's projections, Sn1's valence shell holds 1.88 s and 1.97 p electrons, of which the p orbital along the axis of Vzz holds 0.66 electrons, and the two across it 0.65 each on average; Sn2's valence shell holds 1.88 s and 1.86 p electrons, of which the p orbital along the axis of Vzz holds 0.62 electrons, and the two across it 0.62 each on average. These counts move charge from anions to cations, so they compare only between sites with like neighbours, and to about 0.03 electron. In our tests an imbalance of under 0.2 electron followed the gradient poorly. In a few test crystals an s electron was worth about +3.6 mm/s of shift, and a p electron −0.4.", "The remaining notes are on the crystal's structure and ground state.", "The ground state's bands, in r²SCAN+rVV10, touch or overlap only slightly, and that functional can close a real gap."]}, "run_times": {"this_property": ["r²SCAN+rVV10 single point with electric field gradients (6 atoms, 243 k-points): 10 s on 4 vCPUs (AMD EPYC).", "r²SCAN+rVV10 single point (6 atoms, 243 k-points): 11 s on 4 vCPUs (AMD EPYC).", "Together these used 84 vCPU-seconds."]}}